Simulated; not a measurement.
{"formula": "Rb2GaTiBr6", "space_group": "P2_1/c", "property": "relaxed structure and formation energy", "method": {"name": "r²SCAN+U+rVV10 (U = 1.4 eV on Ti)", "program": "dft", "known_error": "On oxides and halides with a U in our tests, it missed measured formation enthalpies by 0.03 eV per atom and volumes by 2% on average. Its competing phases and elements may have used any of our builds. Put on one zero, their energies agreed within 0.13 meV per atom in nine of ten, but about one magnetic run in fifty ended in another state."}, "notes": ["A learned potential took the relaxation's first steps, and DFT finished it. No distortion of lower symmetry was looked for, except any that an order of spins or orbitals brings, so the crystal may be unstable against one.", "The hull is built from a list of measured and predicted phases of these elements, in the same method. Most of those were relaxed by a learned potential and then loosely by DFT, which in a few left the potential's cell as it was.", "The energies of the metals with a U, and of O₂, F₂ and Cl₂, each have a shift that is fitted to measured formation enthalpies.", "A label such as Br1 counts that element's sites, in the structure's order.", "Our list of phases has no other structure of this formula, so none was compared.", "Its gap is called direct or indirect in the zone of the magnetic cell, which is twice as large as the crystal's primitive cell and folds its bands.", "In our tests on five chlorides and bromides, the gap in r²SCAN with a U was up to 1.5 eV too narrow.", "r²SCAN+U+rVV10 can choose the wrong magnetic order, or give one to a crystal that really has none.", "A U can give moments to a compound with one d electron that really has none, as it does the metal SrVO₃, and VO₂, whose ions really pair."], "caution": "Some of these results are doubtful; see the notes after them.", "values": {"formation_energy_eV_per_atom": -1.492, "energy_above_hull_meV_per_atom": 56, "band_gap_eV": 1.69, "gap_is_direct": false, "least_direct_gap_eV": 1.77, "density_g_per_cm3": 3.93, "volume_Å3_per_atom": 32.46, "magnetic_order": "antiferromagnetic", "kind_of_order_is_decided_in_this_method": true, "net_moment_μB_per_formula_unit": 0.0, "dimensions_of_bonding": 3, "is_polar": false, "nearest_neighbours_Å": {"Ti–Br": 2.6, "Ga–Br": 2.98, "Rb–Br": 3.4}, "neighbours": {"Rb": "9 Br (8 at 3.40 to 3.71 and 1 at 4.21 Å) [1 more Br at 4.50 Å]", "Ga": "6 Br (2 at 2.98, 2 at 2.99 and 2 at 3.00 Å) [GaBr₆ octahedron]", "Ti": "6 Br (4 at 2.60 and 2 at 2.62 Å) [TiBr₆ octahedron]", "Br1": "1 Ti at 2.60 Å, 1 Ga at 2.98 Å (Ti–Br–Ga 157°) and 3 Rb (2 at 3.46 and 1 at 4.21 Å)", "Br2": "1 Ti at 2.62 Å, 1 Ga at 2.99 Å (Ti–Br–Ga 152°) and 3 Rb (1 at 3.40, 1 at 3.61 and 1 at 3.70 Å)", "Br3": "1 Ti at 2.60 Å, 1 Ga at 3.00 Å (Ti–Br–Ga 154°) and 3 Rb (1 at 3.49, 1 at 3.67 and 1 at 3.71 Å)"}, "lowest_mixture_of_other_formulas": [{"formula": "Rb3Ti2Br9", "space_group": "Cmc2_1", "share_of_atoms": 0.7, "formation_energy_eV_per_atom": -1.718, "structure_is_by_analogy": true}, {"formula": "RbGaBr3", "space_group": "P2_1/c", "share_of_atoms": 0.25, "formation_energy_eV_per_atom": -1.383, "structure_is_from": "Alexandria"}, {"formula": "Ga", "share_of_atoms": 0.05}], "energy_above_that_mixture_meV_per_atom": 56}, "structure": {"cell": {"a": 7.589, "b": 7.818, "c": 13.422, "beta": 125.39}, "sites": [["Rb", "4e", 0.2712, 0.0674, 0.7494], ["Ga", "2a", 0, 0, 0], ["Ti", "2d", 0.5, 0, 0.5], ["Br", "4e", 0.1953, -0.0002, 0.2672], ["Br", "4e", 0.2534, 0.684, 0.0368], ["Br", "4e", 0.3517, 0.221, 0.0314]], "relaxed_in": "r²SCAN+U+rVV10 (U = 1.4 eV on Ti)", "before_relaxation": {"source": "a calculated one from the Alexandria database", "space_group": "P2_1/c", "cell": {"a": 7.775, "b": 7.982, "c": 13.579, "beta": 124.89}, "sites": [["Rb", "4e", 0.2673, 0.0578, 0.751], ["Ga", "2a", 0, 0, 0], ["Ti", "2d", 0.5, 0, 0.5], ["Br", "4e", 0.2034, 0.007, 0.2706], ["Br", "4e", 0.2629, 0.6864, 0.0351], ["Br", "4e", 0.3481, 0.2295, 0.0328]]}}, "notes_on_the_results": {"notes": ["Through its 6 Br, Ga shares corners with 6 Ti. Through its 6 Br, Ti shares corners with 6 Ga. That count leaves out Rb.", "The formation energy is relative to bcc Rb, α-Ga, Ti's fitted energy and solid Br₂.", "The spins lie 7.6 Å or more apart and hardly couple, so they would be paramagnetic at all but the lowest temperatures.", "Occupations of the d shells' natural orbitals, out of 1 for each spin, with U = 1.4 eV on Ti: Ti, majority 0.99, 0.30, 0.26, 0.10 × 2 and minority 0.24, 0.23, 0.08 × 2, 0.06.", "The electrons with a U may settle in several states, and this is the lowest that a search found in this cell."]}, "run_times": {"relaxation_and_ground_state": ["The learned potential PET-MAD, first guess at the structure, which DFT may not use (20 atoms): 13 s on 4 vCPUs (AMD EPYC).", "r²SCAN+U+rVV10 single point, 12 runs (spin-polarised): from 6 s (20 atoms, 16 k-points, light settings) to 42 s (40 atoms, 9 k-points, light settings) on 16 vCPUs, summing to 3.8 min.", "r²SCAN+U+rVV10 single point (20 atoms, 12 k-points, light settings): 17 s on 4 vCPUs (Intel Xeon).", "r²SCAN+U+rVV10 search for the lowest filling of the orbitals, 2 runs (spin-polarised, light settings): 1.9 min (40 atoms, 2 k-points) and 9.4 min (20 atoms, 4 k-points) on 4 vCPUs (Intel Xeon).", "r²SCAN+U+rVV10 relaxation, 4 runs (spin-polarised): from 51 s (20 atoms, 64 k-points, 2 steps) to 77 s (40 atoms, 32 k-points, 2 steps) on 16 vCPUs (Intel Xeon), summing to 4.3 min.", "r²SCAN+U+rVV10 single point with band energies, 3 runs (40 atoms, 32 k-points, spin-polarised): from 60 s (bands at 9 k-points) to 2.9 min (bands at 21 k-points) on 16 vCPUs (Intel Xeon), summing to 5.2 min.", "Together these used 4.3 vCPU-hours."]}}